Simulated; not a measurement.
{"formula": "CuPtPS2", "space_group": "Cmc2_1", "property": "Seebeck coefficient against doping and temperature", "of": {"carriers": "holes"}, "method": {"name": "Boltzmann equation at a constant relaxation time, on r²SCAN's bands with spin–orbit coupling", "program": "The DFT code and BoltzTraP2 26.3.1", "known_error": "In our tests on six undoped semimetals at 300 K, it had the wrong sign in four, and missed the measured coefficients by 9 to 177 μV/K. In later tests with the DFT code on ScAs and WSi₂, whose bands overlap by over 1 eV, it had the right signs, and missed their small coefficients by up to 7 μV/K. In our tests on 18 doped crystals with gaps under 1 eV in r²SCAN, it missed 76 measured coefficients by 24 μV/K in the median, and nine in ten by under 100."}, "notes": ["BoltzTraP2 interpolated the bands from 370 k-points that symmetry leaves distinct, and misses further points near the edges by about 1 meV.", "Each mass is that of one parabolic band with as many holes and the same conductivity or Seebeck coefficient. Those are of the holes alone, and count the undoped crystal's own among them.", "The values without an axis are for grains of all orientations side by side.", "While one sign of carrier conducts, the coefficient depends on how the relaxation time changes with energy, and not on its length. The second set of values has scattering in proportion to the density of states, which in doped crystals missed measurements by more, nearly always falling short, and sometimes had the wrong sign.", "Doping only moves the Fermi level in the static crystal's bands, which is crude at 10²¹ per cm³. Phonon drag and polarons are left out, and whether the crystal can be so doped or so heated isn't calculated.", "The remaining notes are on the crystal's structure and ground state.", "r²SCAN puts Cu's and Ag's filled d levels too high, so such a compound's gap is typically 0.6 to 1.1 eV too narrow, and can close."], "caution": "Some of these results are doubtful; see the notes after them.", "values": {"net_doping_per_cm3": [1e+18, 1e+19, 1e+20, 1e+21], "seebeck_coefficient_microvolt_per_K": {"300 K": [81, 212, 75, 31], "600 K": [-17, 51, 129, 62], "900 K": [-23, -6, 106, 96]}, "seebeck_coefficient_with_scattering_by_density_of_states_microvolt_per_K": {"300 K": [126, 169, 43, -68], "600 K": [115, 130, 80, -54], "900 K": [102, 104, 91, -30]}, "seebeck_coefficient_by_axis_microvolt_per_K": {"a": {"300 K": [165, 218, 76, 16], "600 K": [30, 90, 130, 38], "900 K": [2, 19, 110, 67]}, "b": {"300 K": [54, 210, 75, 45], "600 K": [-34, 36, 129, 73], "900 K": [-30, -12, 105, 99]}, "c": {"300 K": [-56, 200, 74, 50], "600 K": [-98, -25, 127, 105], "900 K": [-73, -54, 94, 150]}}, "conductivity_over_relaxation_time_1e18_per_ohm_m_s": {"300 K": [0.15, 0.57, 5.1, 25], "600 K": [1.4, 1.5, 4.8, 23], "900 K": [3.9, 3.9, 5.3, 21]}, "conductivity_over_relaxation_time_by_axis_1e18_per_ohm_m_s": {"a": {"300 K": [0.22, 0.97, 8.9, 39], "600 K": [2.1, 2.4, 8.4, 36], "900 K": [6.1, 6.2, 8.8, 32]}, "b": {"300 K": [0.11, 0.4, 3.6, 20], "600 K": [1.0, 1.1, 3.4, 18], "900 K": [2.8, 2.9, 3.8, 16]}, "c": {"300 K": [0.11, 0.33, 2.9, 15], "600 K": [1.0, 1.0, 2.7, 16], "900 K": [2.8, 2.7, 3.3, 16]}}, "undoped_seebeck_coefficient_microvolt_per_K": {"300 K": -51, "600 K": -25, "900 K": -25}, "undoped_seebeck_coefficient_with_scattering_by_density_of_states_microvolt_per_K": {"300 K": 36, "600 K": 113, "900 K": 102}, "undoped_seebeck_coefficient_by_axis_microvolt_per_K": {"a": {"300 K": 50, "600 K": 22, "900 K": 0}, "b": {"300 K": -80, "600 K": -42, "900 K": -32}, "c": {"300 K": -184, "600 K": -106, "900 K": -75}}, "undoped_conductivity_over_relaxation_time_1e18_per_ohm_m_s": {"300 K": 0.14, "600 K": 1.4, "900 K": 3.9}, "undoped_conductivity_over_relaxation_time_by_axis_1e18_per_ohm_m_s": {"a": {"300 K": 0.19, "600 K": 2.1, "900 K": 6.1}, "b": {"300 K": 0.11, "600 K": 1.0, "900 K": 2.8}, "c": {"300 K": 0.12, "600 K": 1.0, "900 K": 2.8}}, "undoped_carriers_of_each_sign_per_cm3": {"300 K": 1.2e+18, "600 K": 1.5e+19, "900 K": 5.5e+19}, "fermi_level_below_the_valence_band_top_eV": {"300 K": [-0.04, 0.01, 0.13, 0.43], "600 K": [-0.03, -0.01, 0.11, 0.39], "900 K": [0.0, 0.01, 0.08, 0.35]}, "conductivity_mass_in_electron_masses": {"300 K": [0.5, 0.51, 0.55, 1.1], "600 K": [0.55, 0.55, 0.6, 1.2], "900 K": [0.68, 0.68, 0.73, 1.3]}, "seebeck_mass_in_electron_masses": {"300 K": [0.55, 0.55, 0.56, 1.0], "600 K": [0.56, 0.56, 0.58, 1.1], "900 K": [0.64, 0.64, 0.66, 1.1]}, "highest_power_factor_over_relaxation_time_1e10_W_per_m_K2_s": {"300 K": 3.3, "600 K": 9.1, "900 K": 19}, "doping_at_that_power_factor_per_cm3": {"300 K": 4e+19, "600 K": 1e+21, "900 K": 1e+21}, "seebeck_coefficient_at_that_power_factor_microvolt_per_K": {"300 K": 129, "600 K": 62, "900 K": 96}, "with_a_coefficient_of_at_least_100_microvolt_per_K": {"highest_power_factor_over_relaxation_time_1e10_W_per_m_K2_s": {"600 K": 8.2, "900 K": 18}, "doping_at_that_power_factor_per_cm3": {"600 K": 1e+20, "900 K": 7e+20}, "seebeck_coefficient_at_that_power_factor_microvolt_per_K": {"600 K": 115, "900 K": 100}}, "gap_of_these_bands_eV": 0.12}, "structure": {"cell": {"a": 3.684, "b": 15.705, "c": 5.734}, "sites": [["Cu", "4a", 0, 0.0501, 0], ["Pt", "4a", 0, 0.3177, 0.017], ["P", "4a", 0, 0.2685, 0.4093], ["S", "4a", 0, 0.0846, 0.621], ["S", "4a", 0, 0.3784, 0.628]], "relaxed_in": "r²SCAN", "starting_structure": "a calculated one, made by putting other elements into a structure from the Materials Project or the Crystallography Open Database and relaxing it with the learned potential PET-OMat"}, "ground_state": {"method": "r²SCAN", "program": "dft", "energy_above_hull_meV_per_atom": 0, "magnetic_order": "none"}, "notes_on_the_results": {"notes": ["The undoped crystal's own electrons and holes change the coefficient by 10 μV/K or more up to 10¹⁹ per cm³ at 300 K, up to 10¹⁹ at 600 K and up to 10²⁰ at 900 K, and the second set's often at heavier doping and lower temperature too. Those values, of which some even have their sign reversed, hang on the gap, and on giving electrons and holes the same relaxation time. r²SCAN usually makes a gap too narrow. HSE06 gives these bands a gap of 0.71 eV.", "The bands have a gap of 0.12 eV, against a gap of 0.13 eV without spin–orbit coupling. A narrow gap or an overlap can change much with the method, and these results with it.", "Within 0.3 eV of their top, the valence bands have maxima at the zone-boundary point k = (0, 1, 0) (one valley). Here k is in the reciprocal axes of the conventional cell. Valleys with a barrier of under 15 meV between them count as one.", "The undoped values hang on the gap, and the coefficient above all on the assumption that electrons and holes have the same relaxation time. At 300, 600 and 900 K the two sets disagree even in its sign, so the bands alone don't settle it.", "The highest power factor is sought among the dopings of 10¹⁷ to 10²¹ per cm³ that give the coefficient the carriers' own sign, and leave the Fermi level within 0.5 eV of the gap. At 600 and 900 K it is still rising at one of those limits. At 600 and 900 K its coefficient is under 100 μV/K in size, so the carriers' own conduction of heat would leave a poor thermoelectric."]}, "run_times": {"this_property": ["r²SCAN+SOC single point with band energies, 4 runs (10 atoms, 135 k-points): from 13 s (bands at 4 k-points) to 71 s (bands at 205 k-points) on 16 vCPUs (AMD EPYC), summing to 2.2 min.", "BoltzTraP2, band interpolation and Boltzmann transport (10 atoms, 16 bands, 370 irreducible k-points): 21 s on 4 vCPUs (AMD EPYC).", "BoltzTraP2, band interpolation and search for valleys (10 atoms, 16 bands, 370 irreducible k-points): 15 s on 4 vCPUs (AMD EPYC).", "Together these used 38 vCPU-minutes."]}}